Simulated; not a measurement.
{"series": "Permittivity and gap: rock-salt MgO with 1 Be for Mg in 16 formula units, as a (hkl) film clamped to the lattice of TiN", "what_changes": "the film's plane", "about": "These values are gathered from the members' own records, and the series may have further members that aren't given here. A pair of members is compared in the methods that have both. The methods disagree on it if two put it in opposite orders, each by more than any stated margin, and it's otherwise too close to tell if one is within that margin. Signs are counted likewise. A percentage is null where the mean size is within the margin. Agreement between methods doesn't show that they're right.", "quantities": [{"quantity": "1000 over the static permittivity normal to the film", "methods_and_checks": ["DFT in VASP at 0 K, in small ordered cells, from structures that the learned potential PET-MAD proposed. Each functional has its own relaxations. Of the checks against measurements that bear on such cells, r²SCAN+rVV10 passed 2 and missed 2, as the members' records say. It missed the check of changes with doping and alloying. A doped cell is one arrangement in one shape of cell, either of which can decide the sign of a change. Measured films of about Mg₁₃Be₃O₁₆ have a permittivity of 18 (Lee and others), nearly twice MgO's, which this method misses: r²SCAN+rVV10 gives about 9.6, against MgO's 9.5."], "members": [{"member": "(001)", "note": "By formal charges, its ions' shifts give a polarisation in µC/cm² of 12 in r²SCAN+rVV10, 11.1 in PBEsol and 10.9 in the LDA.", "r²SCAN+rVV10": 111.1, "PBEsol": 96.8, "LDA": 105.2}, {"member": "(111)", "note": "By formal charges, its ions' shifts give a polarisation in µC/cm² of 12.2 in r²SCAN+rVV10, 11.2 in PBEsol and 11.1 in the LDA.", "r²SCAN+rVV10": 99.8, "PBEsol": 96.5, "LDA": 100.9}], "agreement": {"margin": 0.8, "all methods": {"on_each_member's_sign": {"agree": 2, "disagree": 0}, "on_each_pair's_order": {"agree": 0, "disagree": 0, "too_close_to_tell": 1}}, "PBEsol against r²SCAN+rVV10": {"on_each_member's_sign": {"agree": 2, "disagree": 0}, "on_each_pair's_order": {"agree": 0, "disagree": 0, "too_close_to_tell": 1}, "mean_difference": -8.8, "mean_absolute_difference_as_percent_of_the_mean_size": 8.3, "mean_absolute_difference_in_changes_between_members_as_percent_of_their_mean_size": 97.3}, "LDA against r²SCAN+rVV10": {"on_each_member's_sign": {"agree": 2, "disagree": 0}, "on_each_pair's_order": {"agree": 1, "disagree": 0}, "mean_difference": -2.4, "mean_absolute_difference_as_percent_of_the_mean_size": 3.3, "mean_absolute_difference_in_changes_between_members_as_percent_of_their_mean_size": 61.9}}}, {"quantity": "1000 over the mean static permittivity", "methods_and_checks": ["DFT in VASP at 0 K, in small ordered cells, from structures that the learned potential PET-MAD proposed. Each functional has its own relaxations. Of the checks against measurements that bear on such cells, r²SCAN+rVV10 passed 2 and missed 2, as the members' records say. It missed the check of changes with doping and alloying. A doped cell is one arrangement in one shape of cell, either of which can decide the sign of a change. Measured films of about Mg₁₃Be₃O₁₆ have a permittivity of 18 (Lee and others), nearly twice MgO's, which this method misses: r²SCAN+rVV10 gives about 9.6, against MgO's 9.5."], "members": [{"member": "(001)", "note": "By formal charges, its ions' shifts give a polarisation in µC/cm² of 12 in r²SCAN+rVV10, 11.1 in PBEsol and 10.9 in the LDA.", "r²SCAN+rVV10": 97.8, "PBEsol": 95.1, "LDA": 98.9}, {"member": "(111)", "note": "By formal charges, its ions' shifts give a polarisation in µC/cm² of 12.2 in r²SCAN+rVV10, 11.2 in PBEsol and 11.1 in the LDA.", "r²SCAN+rVV10": 98.5, "PBEsol": 95.1, "LDA": 99.3}], "agreement": {"margin": 0.8, "all methods": {"on_each_member's_sign": {"agree": 2, "disagree": 0}, "on_each_pair's_order": {"agree": 0, "disagree": 0, "too_close_to_tell": 1}}, "PBEsol against r²SCAN+rVV10": {"on_each_member's_sign": {"agree": 2, "disagree": 0}, "on_each_pair's_order": {"agree": 0, "disagree": 0, "too_close_to_tell": 1}, "mean_difference": -3.05, "mean_absolute_difference_as_percent_of_the_mean_size": 3.1, "mean_absolute_difference_in_changes_between_members_as_percent_of_their_mean_size": null}, "LDA against r²SCAN+rVV10": {"on_each_member's_sign": {"agree": 2, "disagree": 0}, "on_each_pair's_order": {"agree": 0, "disagree": 0, "too_close_to_tell": 1}, "mean_difference": 0.95, "mean_absolute_difference_as_percent_of_the_mean_size": 1.0, "mean_absolute_difference_in_changes_between_members_as_percent_of_their_mean_size": null}}}, {"quantity": "the permittivity between fields of ±1 MV/cm normal to the film", "methods_and_checks": ["DFT in VASP at 0 K, in small ordered cells, from structures that the learned potential PET-MAD proposed. Each functional has its own relaxations. For such cells it has no check against measurements. A doped cell is one arrangement in one shape of cell, either of which can decide the sign of a change."], "members": [{"member": "(001)", "r²SCAN+rVV10": 8.99, "PBEsol": 10.3, "LDA": 9.51}, {"member": "(111)", "r²SCAN+rVV10": 10.0, "PBEsol": 10.4, "LDA": 9.92}], "agreement": {"margin": 0.3, "all methods": {"on_each_member's_sign": {"agree": 2, "disagree": 0}, "on_each_pair's_order": {"agree": 0, "disagree": 0, "too_close_to_tell": 1}}, "PBEsol against r²SCAN+rVV10": {"on_each_member's_sign": {"agree": 2, "disagree": 0}, "on_each_pair's_order": {"agree": 0, "disagree": 0, "too_close_to_tell": 1}, "mean_difference": 0.855, "mean_absolute_difference_as_percent_of_the_mean_size": 9.0, "mean_absolute_difference_in_changes_between_members_as_percent_of_their_mean_size": 90.1}, "LDA against r²SCAN+rVV10": {"on_each_member's_sign": {"agree": 2, "disagree": 0}, "on_each_pair's_order": {"agree": 1, "disagree": 0}, "mean_difference": 0.22, "mean_absolute_difference_as_percent_of_the_mean_size": 3.2, "mean_absolute_difference_in_changes_between_members_as_percent_of_their_mean_size": 59.4}}}, {"quantity": "the gap, in eV", "methods_and_checks": ["DFT in VASP at 0 K, in small ordered cells, from structures that the learned potential PET-MAD proposed. Each functional has its own relaxations, but for the hybrids and any G₀W₀, which are on the r²SCAN+rVV10 structures. Of the checks against measurements that bear on such cells, HSE06 passed 1 and missed none, as the members' records say. A doped cell is one arrangement in one shape of cell, either of which can decide the sign of a change."], "members": [{"member": "(001)", "r²SCAN+rVV10": 5.43, "PBEsol": 4.51, "LDA": 4.84, "HSE06": 6.34, "dielectric-dependent hybrid": 7.73}, {"member": "(111)", "r²SCAN+rVV10": 5.33, "PBEsol": 4.5, "LDA": 4.79, "HSE06": 6.25, "dielectric-dependent hybrid": 7.64}], "agreement": {"margin": 0.02, "all methods": {"on_each_member's_sign": {"agree": 2, "disagree": 0}, "on_each_pair's_order": {"agree": 0, "disagree": 0, "too_close_to_tell": 1}}, "PBEsol against r²SCAN+rVV10": {"on_each_member's_sign": {"agree": 2, "disagree": 0}, "on_each_pair's_order": {"agree": 0, "disagree": 0, "too_close_to_tell": 1}, "mean_difference": -0.875, "mean_absolute_difference_as_percent_of_the_mean_size": 16.3, "mean_absolute_difference_in_changes_between_members_as_percent_of_their_mean_size": 90.0}, "LDA against r²SCAN+rVV10": {"on_each_member's_sign": {"agree": 2, "disagree": 0}, "on_each_pair's_order": {"agree": 1, "disagree": 0}, "mean_difference": -0.565, "mean_absolute_difference_as_percent_of_the_mean_size": 10.5, "mean_absolute_difference_in_changes_between_members_as_percent_of_their_mean_size": 50.0}, "HSE06 against r²SCAN+rVV10": {"on_each_member's_sign": {"agree": 2, "disagree": 0}, "on_each_pair's_order": {"agree": 1, "disagree": 0}, "mean_difference": 0.915, "mean_absolute_difference_as_percent_of_the_mean_size": 17.0, "mean_absolute_difference_in_changes_between_members_as_percent_of_their_mean_size": 10.0}, "dielectric-dependent hybrid against r²SCAN+rVV10": {"on_each_member's_sign": {"agree": 2, "disagree": 0}, "on_each_pair's_order": {"agree": 1, "disagree": 0}, "mean_difference": 2.31, "mean_absolute_difference_as_percent_of_the_mean_size": 42.8, "mean_absolute_difference_in_changes_between_members_as_percent_of_their_mean_size": 10.0}}}]}